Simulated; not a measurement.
{"formula": "Sr2CuRhO5", "space_group": "Cmc2_1", "property": "relaxed structure and formation energy", "method": {"name": "r²SCAN+U (U = 3 eV on Cu)", "program": "dft", "known_error": "On oxides, oxysalts and halides of mono- and divalent Cu in our tests, each left out of the fit of its elements' energies, it missed measured formation enthalpies by 0.02 eV per atom on average. Its competing phases and elements may have used any of our builds. Put on one zero, their energies agreed within 0.13 meV per atom in nine of ten, but about one magnetic run in fifty ended in another state."}, "notes": ["A learned potential took the relaxation's first steps, and DFT finished it. No distortion of lower symmetry was looked for, except any that an order of spins or orbitals brings, so the crystal may be unstable against one.", "The hull is built from a list of measured and predicted phases of these elements, in the same method. Most of those were relaxed by a learned potential and then loosely by DFT, which in a few left the potential's cell as it was.", "The energies of the metals with a U, and of O₂, F₂ and Cl₂, each have a shift that is fitted to measured formation enthalpies.", "A label such as Sr1 counts that element's sites, in the structure's order.", "The formation energy is relative to fcc Sr (ferromagnetic in r²SCAN, unlike the real metal; the moments lower that metal by about 8 meV per Sr atom), Cu's fitted energy, fcc Rh and O₂'s fitted energy.", "Our list of phases has no other structure of this formula, so none was compared.", "Its gap is called direct or indirect in the zone of the magnetic cell, which is twice as large as the crystal's primitive cell and folds its bands.", "The calculation leaves out spin–orbit coupling, which is strong on Rh, and can change or remove the moments, and with them the order and any gap.", "r²SCAN+U can choose the wrong magnetic order, or give one to a crystal that really has none.", "Where Cu is beyond divalent, the gap and the moments can be false: r²SCAN with a U gave both to LaCuO₃, whose films are paramagnetic metals (Wang et al., arXiv:2504.07369, 2025)."], "caution": "Some of these results are doubtful; see the notes after them.", "structure": {"cell": {"a": 3.334, "b": 14.555, "c": 9.608}, "sites": [["Sr", "4a", 0, 0.1208, 0], ["Sr", "4a", 0, 0.1236, 0.4014], ["Cu", "4a", 0, 0.4611, 0.2294], ["Rh", "4a", 0, 0.2145, 0.6951], ["O", "4a", 0, 0.0736, 0.6747], ["O", "4a", 0, 0.288, 0.066], ["O", "4a", 0, 0.2916, 0.324], ["O", "4a", 0, 0.349, 0.6982], ["O", "4a", 0, 0.4956, 0.4177]], "relaxed_in": "r²SCAN+U (U = 3 eV on Cu)", "before_relaxation": {"source": "a calculated one from the Alexandria database", "space_group": "Cmc2_1", "cell": {"a": 3.328, "b": 14.81, "c": 9.77}, "sites": [["Sr", "4a", 0, 0.1224, 0], ["Sr", "4a", 0, 0.1265, 0.3958], ["Cu", "4a", 0, 0.4612, 0.2312], ["Rh", "4a", 0, 0.2129, 0.6917], ["O", "4a", 0, 0.0766, 0.6693], ["O", "4a", 0, 0.2871, 0.061], ["O", "4a", 0, 0.2926, 0.3215], ["O", "4a", 0, 0.3491, 0.6949], ["O", "4a", 0, 0.4964, 0.4145]]}}, "values": {"formation_energy_eV_per_atom": -1.894, "energy_above_hull_meV_per_atom": 95, "band_gap_eV": 0.29, "gap_is_direct": false, "least_direct_gap_eV": 0.46, "density_g_per_cm3": 6.01, "volume_Å3_per_atom": 12.95, "magnetic_order": "antiferromagnetic", "kind_of_order_is_decided_in_this_method": true, "net_moment_μB_per_formula_unit": 0.0, "dimensions_of_bonding": 3, "is_polar": true, "nearest_neighbours_Å": {"Cu–O": 1.82, "Rh–O": 1.96, "Sr–O": 2.5}, "neighbours": {"Sr1": "9 O (7 at 2.50 to 2.70 and 2 at 3.20 to 3.29 Å) and 1 Rh at 3.23 Å", "Sr2": "8 O at 2.50 to 2.72 Å", "Cu": "5 O (3 at 1.82 to 1.88 and 2 at 2.63 to 2.78 Å) [1 more O at 2.97 Å]", "Rh": "6 O (1 at 1.96, 1 at 2.06 and 4 at 2.08 Å) [RhO₆ octahedron, angles 73 to 107°]", "O1": "2 Cu at 1.82 Å (133° apart), 1 Rh at 2.06 Å and 3 Sr (1 at 2.72, 1 at 3.20 and 1 at 3.29 Å)", "O2": "2 Rh at 2.08 Å (107° apart) and 3 Sr (1 at 2.52 and 2 at 2.63 Å)", "O3": "2 Rh at 2.08 Å (107° apart), 3 Sr (1 at 2.56 and 2 at 2.70 Å) and 1 Cu at 2.63 Å", "O4": "1 Rh at 1.96 Å, 4 Sr (2 at 2.57 and 2 at 2.60 Å) and 1 Cu at 2.78 Å", "O5": "1 Cu at 1.88 Å and 4 Sr at 2.50 Å"}, "shortest_distances_of_other_pairs_Å": {"Cu–Rh": 3.07, "Sr–Rh": 3.12, "Sr–Cu": 3.31, "Sr–Sr": 3.33, "Cu–Cu": 3.33, "Rh–Rh": 3.33}, "lowest_mixture_of_other_formulas": [{"formula": "Sr4CuRh2O9", "space_group": "C2", "share_of_atoms": 0.889, "formation_energy_eV_per_atom": -2.136, "structure_is_by_analogy": true}, {"formula": "CuO", "space_group": "C2/c", "share_of_atoms": 0.111, "formation_energy_eV_per_atom": -0.813, "structure_is_from": "the Materials Project"}], "energy_above_that_mixture_meV_per_atom": 95}, "notes_on_the_results": {"notes": ["Through its 9 O, Sr1 shares faces with 3 Sr, 2 Cu and 1 Rh, edges with 3 Sr, 2 Cu and 2 Rh, and corners with 7 Sr and 3 Rh. Through its 8 O, Sr2 shares faces with 3 Sr and 1 Rh, edges with 3 Sr, 2 Cu and 2 Rh, and corners with 5 Sr, 3 Cu and 2 Rh. Through its 5 O, Cu shares faces with 2 Sr, edges with 4 Sr and 2 Rh, and corners with 3 Sr, 2 Cu (Cu–O–Cu 133°) and 1 Rh. Through its 6 O, Rh shares faces with 2 Sr, edges with 4 Sr, 2 Cu and 2 Rh, and corners with 5 Sr and 1 Cu.", "In its magnetic order, a distortion strains the crystal by up to 0.3% and shifts atoms by up to 0.05 Å, which is averaged out in the structure that is given. Before that averaging, Rh has 6 O at 1.96 to 2.12 Å.", "Occupations of the d shells' natural orbitals, out of 1 for each spin, with U = 3 eV on Cu: Cu, majority 1.00, 0.99 × 2, 0.98, 0.97 and minority 1.00, 0.99 × 2, 0.98, 0.44.", "The electrons with a U may settle in several states, and this is the lowest that a search found in this cell.", "The crystal has moments on Rh, which has no U, and in our tests on such compounds so narrow a gap in r²SCAN+U was typically a seventh of HSE06's."]}, "run_times": {"relaxation_and_ground_state": ["The learned potential PET-MAD, first guess at the structure, which DFT may not use (18 atoms): 15 s on 4 vCPUs (Intel Xeon).", "r²SCAN+U single point, 6 runs: from 21 s (18 atoms, 120 k-points, light settings) to 43 s (36 atoms, 12 k-points, spin-polarised, light settings) on 4 vCPUs (AMD EPYC), summing to 3.3 min.", "r²SCAN+U single point, 21 runs (spin-polarised): from 16 s (18 atoms, 120 k-points, light settings) to 3.1 min (36 atoms, 270 k-points) on 16 vCPUs (AMD EPYC), summing to 17 min.", "r²SCAN+U search for the lowest filling of the orbitals, 3 runs (spin-polarised, light settings): from 58 s (36 atoms, 6 k-points) to 4.9 min (18 atoms, 10 k-points) on 4 vCPUs (AMD EPYC), summing to 10 min.", "r²SCAN+U single point (18 atoms, 40 k-points, spin-polarised): 71 s on 4 vCPUs (AMD EPYC).", "r²SCAN+U relaxation, 6 runs (spin-polarised): from 54 s (18 atoms, 180 k-points, 7 steps) to 2.0 min (36 atoms, 40 k-points, 8 steps) on 16 vCPUs (AMD EPYC), summing to 8.4 min.", "r²SCAN+U single point with band energies, 3 runs (36 atoms, 270 k-points, spin-polarised): from 3.7 min (bands at 60 k-points) to 5.3 min (bands at 96 k-points) on 16 vCPUs (AMD EPYC), summing to 13 min.", "Together these used 11 vCPU-hours."]}}